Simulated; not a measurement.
{"formula": "ScHf4N5", "space_group": "R-3m", "property": "optical response and colour of a metal", "method": {"name": "r²SCAN", "program": "dft", "known_error": "In our tests on 21 metals, its reflectance near 633 nm missed the measured one by 4 percentage points in the median, but by 19 to 28 in copper, TiN and AuAl₂, and in an earlier test by 38 in VN."}, "notes": ["The spectrum is that of independent particles, without local fields or spin–orbit coupling. The free electrons' damping isn't calculated, but taken as 0.1 eV. The transitions between bands are smeared by 0.1 eV, and their lifetimes, which would smooth peaks and dips, are left out.", "A reflectance is a flat surface's at normal incidence, and the colour is that of its mirror reflection in daylight. They and ε are means over polarisations. The film is free-standing and has that mean ε, and the sunlight is AM1.5G. The sphere is far smaller than the wavelength, and a value for a range is a mean over photon energy.", "The lowest plasmon is taken as the first energy at which ε₁ rises through zero with an ε₂ under 2, or under 5 if that zero is sharp. The strongest peak of energy loss can lie far higher.", "The remaining notes are on the crystal's structure and ground state.", "Another structure of this formula, one from Alexandria in space group I4/m, lies 11 meV per atom below the crystal."], "structure": {"cell": {"a": 3.196, "c": 39.115}, "sites": [["Sc", "3a", 0, 0, 0], ["Hf", "6c", 0, 0, 0.2002], ["Hf", "6c", 0, 0, 0.3997], ["N", "3b", 0, 0, 0.5], ["N", "6c", 0, 0, 0.0998], ["N", "6c", 0, 0, 0.2995]], "relaxed_in": "r²SCAN", "starting_structure": "a calculated one, made by putting other elements into a structure from the Materials Project or the Crystallography Open Database and relaxing it with the learned potential PET-OMat"}, "values": {"unscreened_plasma_energy_of_free_electrons_eV": 7.51, "least_unscreened_plasma_energy_over_polarisations_eV": 6.57, "polarisation_of_plasmon_and_onset": "across c", "lowest_plasmon_eV": 3.12, "interband_onset_eV": null, "width_of_clear_window_above_plasmon_eV": 0.21, "reflectance_percent": {"450 nm": 78, "550 nm": 92, "633 nm": 95, "650 nm": 95}, "permittivity_at_633_nm": {"ε1": -13, "ε2": 1.4}, "interband_ε2": {"0.5 eV": 85, "0.75 eV": 20, "1 eV": 7.6, "1.25 eV": 3.7, "1.5 eV": 1.9, "2 eV": 0.66, "3 eV": 0.61, "5 eV": 3.2}, "plasmonic_quality_−ε1/ε2_at_633_nm": 9.1, "colour_CIELAB": {"L*": 97, "a*": -3, "b*": 11, "C*": 11}, "sunlight_absorbed_by_an_opaque_piece_percent": 12, "daylight_through_a_10_nm_film_percent": 70, "width_of_hyperbolic_range_eV": 0.0, "absorption_of_a_small_sphere_in_water_um2_per_um3": {"400 to 700 nm": 68, "700 to 1350 nm": 0.77}, "mean_interband_ε2_from_800_to_2500_nm": 17}, "ground_state": {"method": "r²SCAN", "program": "dft", "energy_above_hull_meV_per_atom": 22, "magnetic_order": "none"}, "notes_on_the_results": {"notes": ["The free electrons' plasma energy is 7.51 eV (7.9 across c and 6.6 along c). The plasmon is given for light polarised across c, where the crystal conducts best. With the transitions between bands, the lowest plasmon lies at 3.12 eV, where that polarisation's ε₁ rises through zero and ε₂, with the free electrons' part, is 0.88. By axis, the lowest plasmons are: 3.12 eV across c and 3.16 eV along c.", "For light polarised across c, the ε₂ of the transitions between bands is already over 1 at 0.3 eV, the lowest energy that is looked at, so no onset is given. But it falls under 1 higher up. Counting only energies below 5 eV, it stays there longest from 1.45 eV, and that stretch ends at 3.33 eV. It stays under 1 from the plasmon up to 3.33 eV, which is a clear window of 0.21 eV.", "Between 0.5 and 5 eV, a small sphere of it in water absorbs with its most prominent peak at 2.66 eV, where its cross-section for each volume is 333 μm² per μm³ and ε is −3.4 + 0.79i for the polarisation that absorbs most. The sphere's plasmon needs ε₁ near −3.5 and a small ε₂."]}, "run_times": {"this_property": ["r²SCAN single point with independent-particle optics (10 atoms, 675 k-points, 63 empty bands): 50 min on 4 vCPUs (AMD EPYC)."]}}